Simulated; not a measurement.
{"step": "In–O + H₂ → In–H + H–O", "site": "one of the stack's own In–O bonds", "place": "1.8 Å into the amorphous InGaZnO₄ from interface 1, amorphous InGaZnO₄ under amorphous SiO₂", "stack": "amorphous SiO₂ on amorphous InGaZnO₄", "series": ["the reactions of one bond (at In36–O130, one of the stack's own In–O bonds) in a stack of amorphous SiO₂ on amorphous InGaZnO₄, by the reagent", "the step X–Y + H₂ → X–H + H–Y (X and Y are the bond's own atoms), at the bonds of one interface in a stack of amorphous SiO₂ on amorphous InGaZnO₄, at interface 1, amorphous InGaZnO₄ under amorphous SiO₂"], "model": "The clean cell has 245 atoms and is 11.0 × 11.0 Å in the plane. It repeats 14 Å of amorphous InGaZnO₄ and 12 Å of amorphous SiO₂, with no vacuum. The periodic stack has 14 Å of amorphous InGaZnO₄ and 12 Å of amorphous SiO₂, with two abrupt interfaces and no hydrogen. Both glasses were melted and quenched together, with walls to keep their cations from mixing, on the learned potential NEP89, and then annealed on the learned potential PET-MAD, while a restraint kept the layers from polarising along the normal. This one was chosen from 8 that r²SCAN relaxed, by their energies, gaps, built-in fields and odd coordinations. r²SCAN aged it by keeping whichever of 644 local disturbances lowered it, and relaxed its atoms and its period at a fixed area. The disorder of so small a cell leaves a built-in field of about 0.6 V/nm in the amorphous SiO₂, in r²SCAN. It is one model of many possible local structures.", "method": "Plane-wave PAW DFT in our DFT code, with waves that fade out about a cutoff of 510 eV and end at 561, the one k-point (¼, ¼, ¼) and 0.01 eV of Gaussian smearing. A model of springs sketched routes for this step, with its possible partners and the sides from which they meet. PET-MAD and another learned potential followed those, and proposed 2 routes. The meta-GGA r²SCAN took a single point at each one's top, and relaxed the ends of each, with all atoms free in a fixed lattice. It ran a climbing-image nudged elastic band of five inner images on 2 of them, and the one with about the lowest top is given, with a preference for the named bonds and for low ends. The screened hybrid HSE06 then relaxed that route's ends and band again. The values in the double range-separated hybrid HISS are single points on HSE06's structures. The values in r²SCAN+rVV10 and the GGA RPBE are single points on r²SCAN's structures. The periodic images of each stage's fitted dipole are removed by this study's own model of layered dielectrics. Every functional's start, top and end were solved with a search for lower electronic states. This is one step at one site of one model, and another mechanism can be lower. The energies have no vibrations, tunnelling or temperature.", "known_errors": "Against 10 measured activation energies of H₂'s reaction with dangling bonds and of the H's loss, with zero-point terms, HSE06 was 0.35 eV off on average (16% of their size). That missed our marks, but beat predicting no change between like cases. The others' mean misses were: HISS 0.36 eV (17%), r²SCAN 0.39 eV (18%). At the Si and Ge of a channel, its barriers counted from H₂ in the gas were on average 0.33 eV too low (21%), and its energies to free an H atom 0.48 eV too high (18%). Some of the measured barriers count from H₂ dissolved in the oxide, which could move that first error by 0.1 eV (6%) either way. Those are all in Si, SiGe, SiC or SiO₂, and no other material's, passivant's or step's energy was checked. In 162 cases drawn at random, a wider search from another seed found a top over 0.1 eV lower in r²SCAN for 11, by up to 1.05 eV (65% of its barrier). In 124 cases, VASP's r²SCAN barrier on the same structures differed by 0.01 eV on average (0.9%).", "conventions": "The reaction energy is the end's less the start's. Each is this route's own local minimum, with the reactants or the products side by side, and their lowest form can lie well under it. Atoms keep their numbers in the clean stack, but for added ones and the site's own H, which follow those, and z runs across the layers. Each near atom is given in one periodic image, so a bond may cross the cell's edge. An IAO charge is an atom's charge in our DFT code's intrinsic atomic orbitals.", "bonds_in_HSE06": {"broken": ["In36–O130", "Zn54–O61", "H246–H247"], "formed": ["In36–H246", "Zn49–O61", "Zn54–O108", "O130–H247"]}, "barrier_eV": {"HSE06": 0.27, "HISS": 0.38, "r²SCAN": 0.26, "r²SCAN+rVV10": 0.24, "RPBE": 0.28}, "reverse_barrier_eV": {"HSE06": 0.14, "HISS": 0.17, "r²SCAN": 0.06, "r²SCAN+rVV10": 0.05, "RPBE": 0.05}, "reaction_energy_eV": {"HSE06": 0.13, "HISS": 0.21, "r²SCAN": 0.2, "r²SCAN+rVV10": 0.19, "RPBE": 0.23}, "eV over the neutral site alone and H₂ in the gas": {"start": {"HSE06": 0.88, "HISS": 0.79, "r²SCAN": 0.83, "r²SCAN+rVV10": 0.73, "RPBE": 1.25}, "top": {"HSE06": 1.14, "HISS": 1.17, "r²SCAN": 1.09, "r²SCAN+rVV10": 0.98, "RPBE": 1.53}, "end": {"HSE06": 1.0, "HISS": 1.0, "r²SCAN": 1.03, "r²SCAN+rVV10": 0.93, "RPBE": 1.48}}, "agreement_of_the_functionals": {"spread_of_the_barrier": "0.14 eV, or 52% of HSE06's barrier", "all_give_the_reaction_energy_one_sign": true}, "paths": {"HSE06": {"distance_along_it_angstrom": [0.0, 0.72, 1.32, 2.04, 2.81, 3.43, 3.93], "uncorrected_energy_eV": [0.0, 0.05, 0.1, 0.08, 0.11, 0.27, 0.13], "lengths_angstrom": {"In36–O130": [2.26, 2.31, 2.58, 3.06, 3.34, 3.26, 3.26], "In36–H246": [3.25, 2.91, 2.76, 2.57, 2.26, 1.94, 1.8], "Zn49–O61": [2.63, 2.55, 2.33, 2.16, 2.07, 2.08, 2.06], "Zn54–O61": [2.19, 2.21, 2.3, 2.36, 2.48, 2.52, 2.58], "Zn54–O108": [2.89, 2.85, 2.69, 2.56, 2.39, 2.34, 2.25], "O130–H247": [2.24, 2.02, 1.91, 1.87, 1.76, 1.3, 1.02], "H246–H247": [0.75, 0.74, 0.74, 0.75, 0.76, 0.9, 1.2]}}, "r²SCAN": {"distance_along_it_angstrom": [0.0, 0.63, 1.37, 2.21, 2.79, 3.48, 3.85], "uncorrected_energy_eV": [0.0, 0.03, 0.05, 0.04, 0.07, 0.26, 0.2], "lengths_angstrom": {"In36–O130": [2.33, 2.41, 2.58, 3.12, 3.34, 3.26, 3.26], "In36–H246": [3.2, 3.11, 2.72, 2.52, 2.28, 1.92, 1.82], "Zn49–O61": [2.49, 2.27, 2.21, 2.11, 2.06, 2.07, 2.06], "Zn54–O61": [2.24, 2.62, 2.55, 2.44, 2.47, 2.51, 2.55], "Zn54–O108": [2.76, 2.33, 2.38, 2.42, 2.37, 2.31, 2.26], "O130–H247": [2.3, 2.14, 1.91, 1.87, 1.78, 1.26, 1.05], "H246–H247": [0.75, 0.74, 0.74, 0.75, 0.76, 0.92, 1.15]}}}, "hydrogen's_vibrations_in_r²SCAN": {"moving_atoms_with_all_others_held": ["H246", "H247"], "harmonic_modes_per_cm": {"start": [430, 528, 547, 603, 773, 4237], "top": ["355i", 565, 1050, 1315, 1430, 2096], "end": [608, 982, 1259, 1306, 1570, 2104], "H₂ in the gas": [4437]}, "zero_point_energy_to_add_eV": {"barrier": {"H": -0.041, "D": -0.029}, "top_over_H₂_in_the_gas": {"H": 0.13, "D": 0.09}, "reverse_barrier": {"H": -0.085, "D": -0.06}, "reaction_energy": {"H": 0.044, "D": 0.031}}}, "rates": {"about": "Estimates as (kT/h) exp(−barrier/kT), with any zero-point term above, and with no entropy or tunnelling. They are for atoms that already lie as at that end, so the supply of a reactant isn't in them. A barrier under 0.15 eV has none, nor has a path with no top between its ends, or an end that is held or that lies over a dip. The isotope ratio is from the harmonic partition functions of the modes above. An error of 0.1 eV is a factor of 18 at 125 °C, and of 6 at 400 °C.", "forward at 125 °C": {"log10_per_second": {"HSE06": 10.0, "HISS": 8.6, "r²SCAN": 10.1, "r²SCAN+rVV10": 10.4, "RPBE": 9.9}, "spread_in_decades": 1.8, "rate_over_that_with_D_for_every_moving_H": 2.2}, "forward at 400 °C": {"log10_per_second": {"HSE06": 11.4, "HISS": 10.6, "r²SCAN": 11.5, "r²SCAN+rVV10": 11.7, "RPBE": 11.4}, "spread_in_decades": 1.1, "rate_over_that_with_D_for_every_moving_H": 2.0}}, "electrons_in_HSE06": {"gap of amorphous InGaZnO₄, eV": 2.62, "start": {"iao_charges": {"H246": 0.05, "H247": -0.04, "In36": 1.22, "O130": -0.96}}, "top": {"iao_charges": {"H246": -0.15, "H247": 0.2, "In36": 1.18, "O130": -0.91}, "localised orbitals over the valence edge of amorphous InGaZnO₄": [{"eV": 0.34, "spin": "both", "filling": 1.0, "largest_shares": {"O130": 0.28, "H246": 0.22, "O209": 0.12, "H247": 0.07}}]}, "end": {"iao_charges": {"H246": -0.23, "H247": 0.31, "In36": 1.08, "O130": -0.84}, "localised orbitals over the valence edge of amorphous InGaZnO₄": [{"eV": 0.57, "spin": "both", "filling": 1.0, "largest_shares": {"H246": 0.34, "O209": 0.18, "O130": 0.09, "H247": 0.06}}]}}, "ends_in_HSE06": {"start": [{"atom": "H246", "bonds_angstrom": {"H247": 0.748}}, {"atom": "H247", "bonds_angstrom": {"H246": 0.748}}, {"atom": "In36", "bonds_angstrom": {"O209": 2.107, "O243": 2.11, "O63": 2.129, "O85": 2.227, "O130": 2.257, "O66": 2.285}}, {"atom": "O130", "bonds_angstrom": {"Ga14": 1.812, "Zn56": 1.963, "In36": 2.257}, "bond_angles_degrees": [92.1, 114.1, 124.2]}], "end": [{"atom": "H246", "bonds_angstrom": {"In36": 1.798}}, {"atom": "H247", "bonds_angstrom": {"O130": 1.022}}, {"atom": "In36", "bonds_angstrom": {"H246": 1.798, "O66": 2.139, "O209": 2.157, "O243": 2.169, "O63": 2.18, "O85": 2.281}}, {"atom": "O130", "bonds_angstrom": {"H247": 1.022, "Ga14": 1.86, "Zn56": 2.05}, "bond_angles_degrees": [99.4, 101.4, 122.6]}]}, "near_atoms_in_HSE06_angstrom": {"start": {"H247": [0.79, 1.0, -0.87], "H246": [0.54, 0.94, -1.57], "O130": [-0.52, -0.07, 0.6], "In36": [1.64, -0.33, 1.21], "Ga14": [-1.6, -1.41, 0.05], "Zn56": [-1.0, 0.68, 2.35], "O72": [-0.59, -2.32, -1.28], "In37": [-1.19, 2.61, -0.27], "O63": [0.9, 1.17, 2.52], "O243": [0.77, -1.75, 2.51], "O214": [-0.35, 0.87, -3.16], "O85": [2.01, -2.24, 0.13], "O209": [2.91, 0.77, -0.06], "O70": [0.78, 3.25, -0.31], "Ga19": [1.25, -2.55, -1.52], "O208": [1.82, -1.09, -2.45], "O67": [-1.93, 2.28, 1.63], "O123": [-1.94, -2.61, 1.41], "Zn50": [2.38, 2.46, -1.17], "O128": [-2.64, 1.93, -1.58], "Ga7": [0.48, -0.66, -3.76], "Zn53": [1.06, -3.37, 1.46], "O61": [-3.22, -1.06, -0.75], "O66": [3.68, -0.36, 2.23], "Zn48": [0.5, 2.6, -3.67], "O114": [3.04, 1.38, -3.02], "Zn54": [-3.83, -0.59, -2.79], "Zn49": [-4.73, -3.12, -1.38], "O108": [4.45, -0.86, -3.74]}, "top, those over 0.1 Å from the start": {"H247": [0.0, 0.0, 0.0], "H246": [0.83, -0.08, -0.33], "O130": [-1.22, 0.12, 0.41], "In36": [1.88, -0.39, 1.27], "Ga14": [-1.83, -1.55, -0.03], "In37": [-1.28, 2.42, -0.23], "O63": [0.83, 1.12, 2.38], "O243": [0.68, -1.7, 2.44], "O214": [-0.31, 0.88, -2.94], "O209": [3.02, 0.84, -0.03], "O70": [0.72, 3.07, -0.33], "O67": [-1.93, 2.29, 1.74], "Zn53": [0.93, -3.39, 1.41], "O61": [-3.51, -1.43, -0.77], "Zn48": [0.51, 2.6, -3.56], "Zn54": [-4.13, -0.63, -3.07], "Zn49": [-4.6, -3.1, -1.35], "O108": [4.64, -0.79, -3.78]}, "end, those over 0.1 Å from the start": {"H247": [-0.32, -0.02, 0.12], "H246": [0.81, -0.12, -0.25], "O130": [-1.29, 0.05, 0.43], "In36": [1.84, -0.38, 1.2], "Ga14": [-1.88, -1.65, -0.05], "In37": [-1.27, 2.49, -0.25], "O63": [0.83, 1.12, 2.41], "O243": [0.67, -1.71, 2.44], "O214": [-0.3, 0.86, -2.94], "O85": [2.03, -2.4, 0.16], "O209": [3.07, 0.88, -0.05], "O70": [0.72, 3.09, -0.32], "O123": [-1.94, -2.73, 1.42], "Zn53": [0.94, -3.4, 1.42], "O61": [-3.54, -1.44, -0.76], "Zn48": [0.52, 2.58, -3.56], "Zn54": [-4.19, -0.61, -3.12], "Zn49": [-4.6, -3.09, -1.38], "O108": [4.68, -0.78, -3.79]}}, "other_routes_in_r²SCAN": ["Its top lies 0.00 eV over the given one's."], "run_times": ["r²SCAN relaxation in our DFT code (245 atoms): 102 s on 16 vCPUs (AMD EPYC).", "r²SCAN single point with a search for lower states in our DFT code, 4 runs (245 to 247 atoms): 126 to 164 s each on 16 vCPUs (AMD EPYC).", "sketches of the reaction's routes from a model of springs: 4 s on 2 vCPUs (AMD EPYC).", "searches for saddles and their ends with a learned potential, and not DFT (247 atoms): 32 s on one shared H100.", "r²SCAN single point in our DFT code, 2 runs (247 atoms): 69 to 73 s each on 16 vCPUs (AMD EPYC).", "r²SCAN relaxation of a reaction's end in our DFT code, 4 runs (247 atoms): 101 to 176 s each on 16 vCPUs (AMD EPYC).", "search of the reaction's routes with the learned potential PET-MAD (247 atoms): 1,491 s on 16 vCPUs (AMD EPYC).", "r²SCAN elastic band in our DFT code, 2 runs (247 atoms): 861 to 1,055 s each on 16 vCPUs (AMD EPYC).", "HSE06 relaxation in our DFT code (245 atoms): 22 s on one H200.", "HSE06 single point with a search for lower states in our DFT code, 4 runs (245 to 247 atoms): 39 to 41 s each on one H200.", "HSE06 relaxation of a reaction's end in our DFT code, 2 runs (247 atoms): 18 to 20 s each on one H200.", "HSE06 elastic band in our DFT code (247 atoms): 109 s on one H200.", "HISS single point with a search for lower states in our DFT code, 4 runs (245 to 247 atoms): 52 to 61 s each on one H200.", "RPBE single point with a search for lower states in our DFT code, 4 runs (245 to 247 atoms): 87 to 140 s each on 16 vCPUs (AMD EPYC).", "r²SCAN+rVV10 single point with a search for lower states in our DFT code, 4 runs (245 to 247 atoms): 108 to 175 s each on 16 vCPUs (AMD EPYC).", "r²SCAN displacements of hydrogen in our DFT code, 3 runs (247 atoms): 361 to 446 s each on 16 vCPUs (AMD EPYC)."]}